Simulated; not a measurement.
{"formula": "HfZrCu6", "space_group": "R-3", "property": "optical response and colour of a metal", "method": {"name": "r²SCAN", "program": "dft", "known_error": "In our tests on 21 metals, its reflectance near 633 nm missed the measured one by 4 percentage points in the median, but by 19 to 28 in copper, TiN and AuAl₂, and in an earlier test by 38 in VN."}, "notes": ["The spectrum is that of independent particles, without local fields or spin–orbit coupling. The free electrons' damping isn't calculated, but taken as 0.1 eV. The transitions between bands are smeared by 0.1 eV, and their lifetimes, which would smooth peaks and dips, are left out.", "A reflectance is a flat surface's at normal incidence, and the colour is that of its mirror reflection in daylight. They and ε are means over polarisations. The film is free-standing and has that mean ε, and the sunlight is AM1.5G. The sphere is far smaller than the wavelength, and a value for a range is a mean over photon energy.", "r²SCAN puts the filled d bands of Cu too high, so any transitions from them begin too low, in a true metal by some tenths of an eV.", "The lowest plasmon is taken as the first energy at which ε₁ rises through zero with an ε₂ under 2, or under 5 if that zero is sharp. The strongest peak of energy loss can lie far higher. Over 8 eV ε₁ often grazes zero, so the plasmon can be many eV wide, and another zero could have counted. Its energy hasn't been tested against measurement."], "values": {"unscreened_plasma_energy_of_free_electrons_eV": 3.84, "least_unscreened_plasma_energy_over_polarisations_eV": 3.59, "polarisation_of_plasmon_and_onset": "along c", "lowest_plasmon_eV": 14.02, "interband_onset_eV": null, "reflectance_percent": {"450 nm": 50, "550 nm": 53, "633 nm": 53, "650 nm": 53}, "permittivity_at_633_nm": {"ε1": 3.8, "ε2": 22}, "interband_ε2": {"0.5 eV": 32, "0.75 eV": 18, "1 eV": 23, "1.25 eV": 23, "1.5 eV": 22, "2 eV": 21, "3 eV": 16, "5 eV": 10}, "colour_CIELAB": {"L*": 78, "a*": -1, "b*": 2, "C*": 3}, "sunlight_absorbed_by_an_opaque_piece_percent": 46, "daylight_through_a_10_nm_film_percent": 21, "width_of_hyperbolic_range_eV": 0.0, "absorption_of_a_small_sphere_in_water_um2_per_um3": {"400 to 700 nm": 13, "700 to 1350 nm": 5.3}, "mean_interband_ε2_from_800_to_2500_nm": 22}, "structure": {"cell": {"a": 7.422, "c": 7.124}, "sites": [["Hf", "3a", 0, 0, 0], ["Zr", "3b", 0, 0, 0.5], ["Cu", "18f", 0.0016, 0.296, 0.7511]], "relaxed_in": "r²SCAN", "starting_structure": "a calculated one from the Alexandria database"}, "ground_state": {"method": "r²SCAN", "program": "dft", "energy_above_hull_meV_per_atom": 81, "magnetic_order": "none"}, "notes_on_the_results": {"notes": ["The free electrons' plasma energy is 3.84 eV (3.6 across c and 4.3 along c). The plasmon is given for light polarised along c, where the crystal conducts best. That polarisation's ε₁ first rises through zero at 0.94 eV, but with an ε₂ of 15 that is too damped to count as a plasmon. The lowest zero that is sharp, or has little loss, is the plasmon at 14.02 eV.", "Up to 8 eV, the mean ε₂ of the transitions between bands has a local peak of 25 at 1.2 eV. For light polarised along c, the ε₂ of the transitions between bands is already over 1 at 0.3 eV, the lowest energy that is looked at, so no onset is given. A clear window, in which it stays under 1 just above the plasmon, is looked for only where the plasmon lies under 5 eV.", "At 633 nm, depending on the polarisation, it reflects 56% across c and 47% along c, a contrast of 10 points by the unrounded values.", "The absorption of a small sphere of it in water has no strong, clear peak between 0.5 and 5 eV, but rises to 51 μm² per μm³ by 5 eV. The sphere's plasmon needs ε₁ near −3.5 and a small ε₂.", "From 2.83 eV to 3.05 eV, ε₁ is negative for one polarisation and positive for another, and that is the widest of several such stretches. But to count as hyperbolic it has to be larger in size than ε₂ in both, and no such range is 0.05 eV wide. Within that stretch it comes nearest at 2.88 eV, where ε is 0.95 + 16i across c and −1.3 + 20i along c."]}, "run_times": {"this_property": ["r²SCAN single point with independent-particle optics (8 atoms, 540 k-points, 124 bands, k·p interpolation between the k-points): 48 s on 4 vCPUs (AMD EPYC)."]}}